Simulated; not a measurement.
{"formula": "TmNiIn", "space_group": "P-62m", "property": "Bader charges", "method": {"name": "r²SCAN, with Bader's analysis of the density", "program": "our DFT code", "known_error": "In our tests on ten compounds of lanthanides with 4f in the core, our DFT code's charge on the lanthanide was 0.03 to 0.08 e higher than VASP's, and no other element's differed by more."}, "notes": ["Sites are numbered by element in the order of the structure's list, and are given only where an element's atoms differ by 0.05 e or more.", "A Bader charge is not an oxidation state: in a salt it's usually smaller, and in an alloy it also counts how the atoms share the space.", "Our own script averages the atoms' charges, and gives any maximum of the density on a bond between two like atoms of a non-metal or metalloid to those atoms.", "Electrons between the atoms, as in an electride, count as an atom's unless the density has a maximum there.", "The remaining notes are on the crystal's structure and ground state.", "Tm is calculated as trivalent, with its 4f electrons held in the core, so their moment and levels are left out. Its PAW file is pslibrary's, regenerated with an added f projector that was set by agreement with VASP."], "structure": {"cell": {"a": 7.36, "c": 3.687}, "sites": [["Tm", "3f", 0.4098, 0, 0], ["Ni", "1a", 0, 0, 0], ["Ni", "2d", "1/3", "2/3", 0.5], ["In", "3g", 0.7436, 0, 0.5]], "relaxed_in": "r²SCAN", "starting_structure": "a calculated one from the Materials Project"}, "values": {"mean_charges_e": {"Tm": 1.5, "Ni": -1.12, "In": -0.38}, "charges_of_unlike_sites_e": {"Ni1": -0.86, "Ni2": -1.25}, "mean_basin_volumes_Å3": {"Tm": 16.0, "Ni": 19.2, "In": 22.5}}, "ground_state": {"method": "r²SCAN", "program": "our DFT code", "energy_above_hull_meV_per_atom": 6, "magnetic_order_without_4f_moments": "none"}, "notes_on_the_results": {"notes": ["The remaining notes are on the crystal's structure and ground state.", "Another structure of this formula, one from Alexandria in space group Pmma, lies 5 meV per atom below the crystal."]}, "run_times": {"this_property": ["Our DFT code, r²SCAN single point with Bader charges (9 atoms, 637 k-points): 38 s on 4 vCPUs (AMD EPYC)."]}}